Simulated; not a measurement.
{"formula": "Ta3FeB7", "space_group": "Cmcm", "property": "plasma frequency and Fermi velocity", "method": {"name": "r²SCAN", "program": "The DFT code and BoltzTraP2 26.3.1", "known_error": "In our tests on 28 metals, its plasma frequencies missed the measured ones by 13% in the median and were mostly too high, most of all in the magnets Fe and FeSn, at 1.7 and 2.6 times the measured."}, "notes": ["BoltzTraP2 interpolated the bands from 504 irreducible k-points. The sums over the Fermi surface are at 300 K, without spin–orbit coupling. The plasma frequency is Drude's, unscreened. All electrons are taken to have one mean free path λ, which isn't calculated. Correlations that make electrons heavier are left out.", "The remaining notes are on the crystal's structure and ground state.", "r²SCAN puts the magnetic metals Cr, Fe and Co too low in energy beside many of their compounds, so one that has been made can seem unstable, most of all where that element is among its competing phases."], "values": {"plasma_frequency_eV": 3.6, "rms_fermi_velocity_1e5_m_per_s": 4.49, "resistivity_times_mean_free_path_1e-16_ohm_m2": 18.9, "lowest_plasma_frequency_eV": 3.23, "highest_plasma_frequency_eV": 4.13, "resistivity_times_mean_free_path_along_best_axis_1e-16_ohm_m2": 15.6, "resistivity_times_mean_free_path_along_worst_axis_1e-16_ohm_m2": 22.3}, "structure": {"cell": {"a": 3.158, "b": 14.24, "c": 8.74}, "sites": [["Ta", "4c", 0, 0.2494, 0.25], ["Ta", "8f", 0, 0.1071, 0.5543], ["Fe", "4c", 0, 0.0493, 0.25], ["B", "4c", 0, 0.4317, 0.25], ["B", "8f", 0, 0.2728, 0.5337], ["B", "8f", 0, 0.368, 0.6513], ["B", "8f", 0, 0.4853, 0.5944]], "relaxed_in": "r²SCAN", "starting_structure": "a calculated one from the Alexandria database"}, "ground_state": {"method": "r²SCAN", "program": "dft", "energy_above_hull_meV_per_atom": 51, "magnetic_order": "none"}, "notes_on_the_results": {"notes": ["The plasma frequency is 4.13 eV along c, 3.38 along a and 3.23 along b, with a root mean square of 3.60. On their own k-mesh, these sums have 0.22 states per eV and atom at the Fermi level.", "The resistivity times λ is 15.6 × 10⁻¹⁶ Ω m² along c, 20.1 along a and 22.3 along b, with a harmonic mean of 18.9."]}, "run_times": {"this_property": ["r²SCAN single point with band energies, 5 runs (22 atoms, 240 k-points): from 13 s (bands at 88 k-points) to 22 s (bands at 320 k-points) on 16 vCPUs (AMD EPYC), summing to 93 s.", "BoltzTraP2, band interpolation and Boltzmann transport, 3 runs (22 atoms, 9 bands): from 5 s (88 irreducible k-points) to 7 s (204 irreducible k-points) on 4 vCPUs (AMD EPYC), summing to 18 s.", "Together these used 26 vCPU-minutes."]}}